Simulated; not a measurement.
{"formula": "CaYO(BO3)", "space_group": "Pnma", "property": "spin–orbit splittings at the band edges", "method": {"name": "r²SCAN with spin–orbit coupling", "program": "dft", "known_error": "In our tests on 11 semiconductors with no atom heavier than tellurium, r²SCAN's split-off energies were typically 5% under the measured ones (in Carrier and Wei, arXiv:cond-mat/0403409), while its gaps are usually too narrow, and its spin splittings have had only one test against measurement (Sakano et al., arXiv:1205.3005)."}, "notes": ["The bands, and so the gap, were made self-consistent with spin–orbit coupling, with no atom moved.", "The crystal has an inversion, which with time reversal keeps every level twofold, so no band's spins are split.", "The remaining notes are on the crystal's structure and ground state.", "The gap in r²SCAN is typically 20 to 30% too narrow, by our tests."], "structure": {"cell": {"a": 10.445, "b": 3.58, "c": 9.599}, "sites": [["Ca", "4c", 0.0834, 0.25, 0.1698], ["Y", "4c", 0.1126, 0.25, 0.5875], ["B", "4c", 0.1997, 0.25, 0.8685], ["O", "4c", 0.0065, 0.25, 0.3856], ["O", "4c", 0.0676, 0.25, 0.8511], ["O", "4c", 0.2511, 0.25, 0.0006], ["O", "4c", 0.2761, 0.25, 0.7502]], "relaxed_in": "r²SCAN", "starting_structure": "a calculated one from the Materials Project"}, "values": {"r²SCAN_gap_without_the_coupling_eV": 4.95, "r²SCAN_gap_with_the_coupling_eV": 4.95, "valence_top_at": "Γ", "conduction_bottom_at": "Γ", "valence_spin_splitting_meV": 0, "valence_spin_splitting_coefficient_α_eV_Å": 0, "conduction_spin_splitting_meV": 0, "conduction_spin_splitting_coefficient_α_eV_Å": 0}, "ground_state": {"method": "r²SCAN", "program": "dft", "energy_above_hull_meV_per_atom": 0, "magnetic_order": "none"}, "notes_on_the_results": {"notes": ["Without the coupling, neither edge is a threefold level that lies clear of the other bands, so no split-off energy is given."]}, "run_times": {"this_property": ["r²SCAN+SOC single point with band energies (28 atoms, 32 k-points, with a search for the band edges over many further k-points): 32 s on 16 vCPUs (AMD EPYC)."]}}